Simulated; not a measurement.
{"formula": "C12H12N2O2S2", "space_group": "P2_1/c", "property": "relaxed structure and formation energy", "method": {"name": "r²SCAN+rVV10", "program": "dft", "known_error": "On molecular and organic crystals with hydrogen in our tests, none with a Hubbard U, it put 14 formation energies 0.1 eV per atom below their measured enthalpies, and made volumes 5% too small, on average. Its competing phases and elements may have used any of our builds. Put on one zero, their energies agreed within 0.13 meV per atom in nine of ten, but about one magnetic run in fifty ended in another state."}, "notes": ["A learned potential took the relaxation's first steps, and DFT finished it. No distortion of lower symmetry was looked for, except any that an order of spins or orbitals brings, so the crystal may be unstable against one.", "The hull is built from a list of measured and predicted phases of these elements, in the same method. Most of those were relaxed by a learned potential and then loosely by DFT, which in a few left the potential's cell as it was.", "The formation energy leaves out zero-point energy, which matters with so much hydrogen.", "The cohesive energy is relative to free atoms, and not to free molecules.", "An organic compound can lie far above the hull and still keep, since its bonds change only over high barriers.", "The groups are judged by their atoms' distances, and leave out bonds to metals.", "A label such as C1 counts that element's sites, in the structure's order.", "The formation energy is relative to graphite, H₂ molecules, O₂ molecules, N₂ molecules and orthorhombic S₈.", "Our list of phases has no other structure of this formula, so none was compared.", "In a crystal of molecules, the gap in r²SCAN+rVV10 was typically 35 to 45% narrower than by G₀W₀ in our tests."], "values": {"formation_energy_eV_per_atom": -0.028, "energy_above_hull_meV_per_atom": 327, "cohesive_energy_eV_per_atom": 4.76, "band_gap_eV": 3.07, "gap_is_direct": true, "least_direct_gap_eV": 3.07, "density_g_per_cm3": 1.58, "volume_Å3_per_atom": 9.83, "magnetic_order": "none", "covalent_groups_of_non_metals_per_formula_unit": {"C12H12N2O2S2": 1}, "dimensions_of_bonding": 0, "is_polar": false, "nearest_neighbours_Å": {"C–H": 1.08, "O–N": 1.3, "C–N": 1.36, "C–S": 1.74}, "neighbours": {"C1": "2 H at 1.09 Å (110° apart), 1 C at 1.52 Å and 1 S at 1.82 Å (C–C–S 107°)", "C2, C4 and C5": "1 H at 1.08 Å and 2 C at 1.38 to 1.39 Å (C–C–C 119 to 120°)", "C3": "1 N at 1.37 Å, 1 C at 1.39 Å (N–C–C 120°) and 1 S at 1.74 Å", "C6": "1 H at 1.08 Å, 1 N at 1.36 Å and 1 C at 1.38 Å (N–C–C 121°)", "H1, H2, H3, H4, H5 and H6": "1 C at 1.08 to 1.09 Å", "O": "1 N at 1.30 Å", "N": "1 O at 1.30 Å and 2 C at 1.36 and 1.37 Å", "S": "2 C at 1.74 and 1.82 Å (100° apart)"}, "lowest_mixture_of_other_formulas": [{"formula": "C", "share_of_atoms": 0.4}, {"formula": "(NH4)2S", "space_group": "Fm-3m", "share_of_atoms": 0.275, "formation_energy_eV_per_atom": -0.377, "structure_is_from": "OQMD"}, {"formula": "H2O", "space_group": "R-3", "share_of_atoms": 0.2, "formation_energy_eV_per_atom": -1.067, "structure_is_from": "the Materials Project"}, {"formula": "(NH4)2S5", "space_group": "P2_1/c", "share_of_atoms": 0.125, "formation_energy_eV_per_atom": -0.3, "structure_is_from": "the Materials Project"}], "energy_above_that_mixture_meV_per_atom": 327}, "structure": {"cell": {"a": 8.04, "b": 6.912, "c": 10.622, "beta": 91.51}, "sites": [["C", "4e", 0.0423, 0.0918, 0.478], ["C", "4e", 0.2, 0.0274, 0.9276], ["C", "4e", 0.2278, 0.0965, 0.049], ["C", "4e", 0.2723, 0.6449, 0.391], ["C", "4e", 0.3736, 0.7452, 0.4766], ["C", "4e", 0.3989, 0.6743, 0.597], ["H", "4e", 0.0506, 0.6973, 0.0542], ["H", "4e", 0.1286, 0.0623, 0.4023], ["H", "4e", 0.1245, 0.11, 0.8616], ["H", "4e", 0.2503, 0.6997, 0.2968], ["H", "4e", 0.4339, 0.6221, 0.9488], ["H", "4e", 0.477, 0.7423, 0.669], ["O", "4e", 0.344, 0.0599, 0.2465], ["N", "4e", 0.3244, 0.5073, 0.6331], ["S", "4e", 0.1566, 0.1892, 0.6134]], "relaxed_in": "r²SCAN+rVV10", "before_relaxation": {"source": "a measured one from the Crystallography Open Database", "space_group": "P2_1/c", "cell": {"a": 8.278, "b": 6.979, "c": 10.791, "beta": 93.52}, "sites": [["C", "4e", 0.041, 0.0906, 0.4786], ["C", "4e", 0.2033, 0.0324, 0.932], ["C", "4e", 0.2274, 0.1009, 0.0522], ["C", "4e", 0.2746, 0.6363, 0.3983], ["C", "4e", 0.3722, 0.7344, 0.4849], ["C", "4e", 0.395, 0.6652, 0.6037], ["H", "4e", 0.0423, 0.6793, 0.0488], ["H", "4e", 0.113, 0.0708, 0.4134], ["H", "4e", 0.1378, 0.1038, 0.8718], ["H", "4e", 0.2573, 0.6851, 0.3153], ["H", "4e", 0.4235, 0.6484, 0.9622], ["H", "4e", 0.4632, 0.7341, 0.6635], ["O", "4e", 0.3394, 0.0656, 0.251], ["N", "4e", 0.3213, 0.501, 0.6371], ["S", "4e", 0.1537, 0.1879, 0.614]]}}, "measured": ["Measured at an unlisted temperature: a = 8.278 Å, b = 6.979 Å, c = 10.791 Å and β = 93.52° (Wang et al., Acta Crystallographica E, 2009; COD 2224406). The relaxed volume is 5.2% smaller. In the measured cell, the relaxed fractional coordinates put every atom but H within 0.12 Å of its measured place, and every H within 0.26 Å. A measured place of H is often rough, above all where it was found with X-rays, which hardly see H and put it too near the atom that it is bonded to."], "notes_on_the_results": {"notes": ["Its volume ends 5% smaller than in the measured structure from which it began. The calculation leaves out thermal and zero-point expansion.", "The strongest bonds, judged by their lengths, form separate C₁₂H₁₂O₂N₂S₂ groups, and the shortest contact between those is H–O at 2.16 Å. Between atoms other than H it is C–O at 3.20 Å.", "No moments survive from a start with parallel spins.", "The band gap is direct, at the zone-boundary point k = (0.5, 0, 0). Here k is in the reciprocal axes of the conventional cell."]}, "run_times": {"relaxation_and_ground_state": ["The learned potential PET-MAD, first guess at the structure, which DFT may not use (60 atoms): 29 s on 4 vCPUs (AMD EPYC).", "r²SCAN+rVV10 single point (60 atoms, 18 k-points, spin-polarised): 12 s on 16 vCPUs (Intel Xeon).", "r²SCAN+rVV10 relaxation, 2 runs (60 atoms): 22 s (72 k-points, 2 steps) and 25 s (18 k-points, 13 steps) on 16 vCPUs (Intel Xeon).", "r²SCAN+rVV10 single point with band energies, 2 runs (60 atoms, 18 k-points): 13 s (bands at 19 k-points) and 30 s (bands at 69 k-points) on 16 vCPUs (Intel Xeon).", "Together these used 29 vCPU-minutes."]}}